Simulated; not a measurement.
{"formula": "BiNb3(PO4)6", "space_group": "R3", "property": "relaxed structure and formation energy", "method": {"name": "r²SCAN", "program": "our DFT code", "known_error": "On oxides and halides in our tests, it missed measured formation enthalpies by 0.07 eV per atom and volumes by 1% on average. Its competing phases and elements may have used any of our builds. Put on one zero, their energies agreed within 0.13 meV per atom in nine of ten, but about one magnetic run in fifty ended in another state."}, "notes": ["A learned potential took the relaxation's first steps, and DFT finished it. No distortion of lower symmetry was looked for, except any that an order of spins or orbitals brings, so the crystal may be unstable against one.", "The values with spin–orbit coupling rest on a further run, with no atom moved. All the others leave it out. In our tests on six compounds, our DFT code and VASP differed by 0.01 eV per atom on average in the coupling's effect on the formation energy.", "The hull is built from a list of measured and predicted phases of these elements, in the same method. Most of those were relaxed by a learned potential and then loosely by DFT, which in a few left the potential's cell as it was.", "In our tests the cohesive energies of 22 transition metals missed by 0.4 eV per atom on average, and a compound carries its elements' errors in proportion.", "Without spin–orbit coupling, which lowers free atoms of Tl, Pb, Bi and Po, the cohesive energy is too high.", "A label such as Nb1 counts that element's sites, in the structure's order.", "Our list of phases has no other structure of this formula, so none was compared."], "structure": {"cell": {"a": 8.758, "c": 22.459}, "sites": [["Bi", "3a", 0, 0, -0.0001], ["Nb", "3a", 0, 0, 0.2231], ["Nb", "3a", 0, 0, 0.5047], ["Nb", "3a", 0, 0, 0.7228], ["P", "9b", 0.0457, 0.3791, 0.7817], ["P", "9b", 0.0783, 0.6922, 0.2803], ["O", "9b", 0.0231, 0.2037, 0.4608], ["O", "9b", 0.021, 0.8328, 0.2747], ["O", "9b", 0.0599, 0.2111, 0.7702], ["O", "9b", 0.0666, 0.2326, 0.0628], ["O", "9b", 0.1579, 0.7494, 0.6148], ["O", "9b", 0.1577, 0.4712, 0.8376], ["O", "9b", 0.1907, 0.7202, 0.2248], ["O", "9b", 0.1959, 0.7358, 0.3363]], "relaxed_in": "r²SCAN", "before_relaxation": {"source": "a guess, made by putting other elements into another crystal's structure, and relaxing or resizing it with learned potentials", "space_group": "R3", "cell": {"a": 8.777, "c": 22.459}, "sites": [["Bi", "3a", 0, 0, 0], ["Nb", "3a", 0, 0, 0.2232], ["Nb", "3a", 0, 0, 0.5037], ["Nb", "3a", 0, 0, 0.7228], ["P", "9b", 0.0459, 0.3785, 0.7818], ["P", "9b", 0.0818, 0.6954, 0.2801], ["O", "9b", 0.0248, 0.2055, 0.4605], ["O", "9b", 0.0274, 0.8379, 0.2747], ["O", "9b", 0.0623, 0.212, 0.7704], ["O", "9b", 0.0662, 0.2331, 0.0627], ["O", "9b", 0.1529, 0.7452, 0.615], ["O", "9b", 0.1566, 0.4722, 0.8376], ["O", "9b", 0.1916, 0.7198, 0.2241], ["O", "9b", 0.2002, 0.7394, 0.3359]]}}, "values": {"formation_energy_eV_per_atom": -2.498, "energy_above_hull_meV_per_atom": 0, "cohesive_energy_eV_per_atom": 5.74, "band_gap_eV": 2.88, "gap_is_direct": true, "least_direct_gap_eV": 2.88, "density_g_per_cm3": 3.53, "volume_Å3_per_atom": 14.63, "magnetic_order": "none", "formation_energy_with_spin_orbit_eV_per_atom": -2.48, "band_gap_with_spin_orbit_eV": 2.84, "least_direct_gap_with_spin_orbit_eV": 2.84, "dimensions_of_bonding": 3, "is_polar": true, "nearest_neighbours_Å": {"P–O": 1.49, "Nb–O": 1.95, "Bi–O": 2.3}, "neighbours": {"Bi": "6 O (3 at 2.30 and 3 at 2.31 Å) [BiO₆ octahedron, angles 86 to 97°]", "Nb1, Nb2 and Nb3": "6 O at 1.95 to 2.01 Å [NbO₆ octahedron, angles 83 to 97°]", "P1 and P2": "4 O at 1.49 to 1.56 Å", "O1, O2, O3, O6, O7 and O8": "1 P at 1.53 to 1.56 Å and 1 Nb at 1.95 to 2.01 Å (P–O–Nb 147 to 159°)", "O4 and O5": "1 P at 1.49 Å and 1 Bi at 2.30 to 2.31 Å (P–O–Bi 141 to 143°)"}, "lowest_mixture_of_other_formulas": [{"formula": "Nb5O2(PO4)7", "space_group": "C2/c", "share_of_atoms": 0.618, "formation_energy_eV_per_atom": -2.613}, {"formula": "Bi2P4O13", "space_group": "C2/c", "share_of_atoms": 0.279, "formation_energy_eV_per_atom": -2.153, "structure_is_from": "the Materials Project"}, {"formula": "NbO(PO4)", "space_group": "P2_1/c", "share_of_atoms": 0.103, "formation_energy_eV_per_atom": -2.694, "structure_is_from": "the Materials Project"}], "energy_above_that_mixture_meV_per_atom": -5}, "notes_on_the_results": {"notes": ["Through its 6 O, Bi shares corners with 6 P. Through its 6 O, each Nb shares corners with 6 P. Through its 4 O, each P shares corners with 1 Bi and 3 Nb.", "The formation energy is relative to rhombohedral Bi, bcc Nb, black P (measured enthalpies usually start from red P or else from white P, which lies higher) and O₂ molecules.", "The relaxed crystal is itself among the listed phases, one built by analogy with a form of Nb₃SbP₆O₂₄.", "No moments survive from a start with parallel spins.", "The band gap is direct, at the zone-boundary point k = (0, 0, 1.5). The valence bands are as high at Γ, to within 0.01 eV. Here k is in the reciprocal axes of the conventional cell.", "Without spin–orbit coupling, a wide gap in r²SCAN of an oxide of Bi is typically within about 10% of the measured edge of absorption."]}, "run_times": {"relaxation_and_ground_state": ["The learned potential PET-MAD, first guess at the structure, which DFT may not use (34 atoms): 16 s on 4 vCPUs (AMD EPYC).", "Our DFT code, r²SCAN single point, 2 runs (34 atoms): 15 s (25 k-points, spin-polarised) and 20 s (98 k-points) on 16 vCPUs (AMD EPYC).", "Our DFT code, r²SCAN single point (34 atoms, 16 k-points): 16 s on 4 vCPUs (AMD EPYC).", "Our DFT code, r²SCAN relaxation (34 atoms, 25 k-points, 7 steps): 20 s on 16 vCPUs (AMD EPYC).", "Our DFT code, r²SCAN single point with band energies, 2 runs (34 atoms, 25 k-points): 15 s (bands at 14 k-points) and 30 s (bands at 43 k-points) on 16 vCPUs (AMD EPYC).", "Our DFT code, r²SCAN+SOC single point with band energies (34 atoms, 16 k-points, bands at 11 k-points): 27 s on 16 vCPUs (AMD EPYC).", "Together these used 36 vCPU-minutes."]}}